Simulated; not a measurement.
{"formula": "Ca4Bi2O", "space_group": "I4/mmm", "property": "effective masses", "method": {"name": "r²SCAN+rVV10 without spin–orbit coupling or phonons, as the bare bands' conductivity masses, averaged over each edge's carriers at 300 K", "program": "The DFT code and BoltzTraP2 26.3.1", "known_error": "Without spin–orbit coupling, masses in compounds of Tl, Pb, Bi, Po or At can be far off, and in our tests on two lead chalcogenides were about four times the measured ones or more."}, "notes": ["A carrier's mass is the harmonic mean over directions.", "The distance to the next band is the least at one k-point, among the states within 0.1 eV of the edge.", "Spin–orbit coupling on its heavy atoms can change the masses markedly.", "Coordinates of k are in the reciprocal axes of the conventional cell.", "The remaining notes are on the crystal's structure and ground state.", "Without spin–orbit coupling, the gap in r²SCAN+rVV10 of a compound of Pb, Bi or Po can be far wider than the real one, as it is in PbTe and Bi₂Te₃.", "With spin–orbit coupling a gap in r²SCAN+rVV10 is usually too narrow, so it needn't be nearer the real one than the gap without."], "values": {"electron_mass_mₑ": 0.26, "electron_masses_by_direction_mₑ": {"in the ab plane": 0.19, "along c": 1.1}, "electron_density_of_states_mass_mₑ": 0.32, "effective_density_of_conduction_states_at_300_K_per_cm3": 4.6e+18, "conduction_bottom_at": "zone-boundary point k = (0, 0, 1)", "distance_to_the_next_conduction_band_eV": 0.38, "hole_mass_mₑ": 0.37, "hole_masses_by_direction_mₑ": {"in the ab plane": 0.31, "along c": 0.61}, "hole_density_of_states_mass_mₑ": 0.69, "effective_density_of_valence_states_at_300_K_per_cm3": 1.4e+19, "valence_top_at": "Γ", "distance_to_the_next_valence_band_eV": 0.0}, "structure": {"cell": {"a": 4.716, "c": 16.418}, "sites": [["Ca", "4c", 0, 0.5, 0], ["Ca", "4e", 0, 0, 0.1631], ["Bi", "4e", 0, 0, 0.3594], ["O", "2a", 0, 0, 0]], "relaxed_in": "r²SCAN+rVV10", "starting_structure": "a calculated one from the Materials Project"}, "ground_state": {"method": "r²SCAN+rVV10", "program": "dft", "energy_above_hull_meV_per_atom": 0, "magnetic_order": "none"}, "notes_on_the_results": {"notes": ["Two bands meet at the valence top."]}, "run_times": {"this_property": ["r²SCAN+rVV10 single point with band energies, 3 runs (7 atoms, 75 k-points): from 8 s (bands at 1 k-point) to 17 s (bands at 38 k-points) on 4 vCPUs (Intel Xeon), summing to 41 s.", "r²SCAN+rVV10 single point with band energies, 4 runs (7 atoms, 75 k-points): from 8 s (bands at 127 k-points) to 18 s (bands at 320 k-points) on 16 vCPUs, summing to 47 s.", "BoltzTraP2, band interpolation and Boltzmann transport (7 atoms, 5 bands, 453 irreducible k-points): 21 s on 4 vCPUs (AMD EPYC).", "Together these used 17 vCPU-minutes."]}}